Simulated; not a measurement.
{"formula": "Sc3SiC", "space_group": "Cmcm", "property": "Bader charges", "method": {"name": "r²SCAN, with Bader's analysis of the density", "program": "our DFT code", "known_error": "In our tests on over 100 crystals, our DFT code's and VASP's mean charges of an element differed by 0.01 e in the median, and by about 0.3 e at most, in perchlorates, where our DFT code's match a calculation with all the electrons."}, "notes": ["Sites are numbered by element in the order of the structure's list, and are given only where an element's atoms differ by 0.05 e or more.", "A Bader charge is not an oxidation state: in a salt it's usually smaller, and in an alloy it also counts how the atoms share the space.", "Our own script averages the atoms' charges, and gives any maximum of the density on a bond between two like atoms of a non-metal or metalloid to those atoms.", "Electrons between the atoms, as in an electride, count as an atom's unless the density has a maximum there.", "The remaining notes are on the crystal's structure and ground state.", "r²SCAN can give a metal moments that are too large, or that the real one lacks, and can choose the wrong order."], "caution": "The crystal's structure or ground state is in some doubt; see the notes after the results.", "structure": {"cell": {"a": 3.385, "b": 11.569, "c": 8.847}, "sites": [["Sc", "4c", 0, 0.0508, 0.25], ["Sc", "8f", 0, 0.3725, 0.0464], ["Si", "4c", 0, 0.7469, 0.25], ["C", "4a", 0, 0, 0]], "relaxed_in": "r²SCAN", "starting_structure": "a calculated one from the Alexandria database"}, "values": {"mean_charges_e": {"Sc": 1.48, "Si": -2.12, "C": -2.33}, "charges_of_unlike_sites_e": {"Sc1": 1.37, "Sc2": 1.54}, "mean_basin_volumes_Å3": {"Sc": 12.1, "Si": 32.0, "C": 18.3}}, "ground_state": {"method": "r²SCAN", "program": "our DFT code", "energy_above_hull_meV_per_atom": 51, "magnetic_order": "ferromagnetic", "kind_of_order_is_decided_in_this_method": false}, "notes_on_the_results": {"notes": ["The remaining notes are on the crystal's structure and ground state.", "The crystal lies 51 meV per atom above another structure of this formula, one built by analogy with a form of Sc₃SnC, in space group Pm-3m.", "The magnetic order is undecided, since a rougher run with opposed spins, which are slight within the atomic spheres, ended near or below parallel spins and wasn't followed up."]}, "run_times": {"this_property": ["Our DFT code, r²SCAN single point with Bader charges (10 atoms, 600 k-points, spin-polarised): 27 s on 16 vCPUs (Intel Xeon)."]}}